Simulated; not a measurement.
{"formula": "Pd2In", "space_group": "Pnma", "property": "electron–phonon coupling and superconductivity", "method": {"name": "Harmonic phonons and their coupling to the electrons by linear response in r²SCAN, without spin–orbit coupling, and then the isotropic Eliashberg equations, with an assumed μ* of 0.13, the conventional value (arXiv:cond-mat/9604124), which we take at the phonons' root mean square energy", "program": "dft", "known_error": "In our tests on 39 superconductors it gave 0.3 to 5.5 times the measured transition temperature, and typically 1.3 times, on 20 its λ was typically 1.5 times the value inferred from experiment, and a few metals that hardly superconduct, or don't, got transitions of up to 12 K."}, "notes": ["The mesh of phonons stands for a supercell 12 Å wide. The electrons' smearing of 0.4 eV, with which the phonons were calculated, can hide a weak charge-density wave. For the sums over the Fermi surface, the phonons and their coupling were interpolated onto a much denser mesh.", "A transition temperature of zero means that none was found down to 0.1 K."], "caution": "Some of these results are doubtful; see the notes after them.", "values": {"electron_phonon_coupling_lambda": 0.27, "lambda_by_the_element_that_moves": {"Pd": 0.18, "In": 0.09}, "three_lowest_branches_share_of_lambda_percent": 19, "most_strongly_coupled_share_of_the_zone_that_gives_half_of_lambda_percent": 43, "superconducting_temperature_K": 0.0, "superconducting_temperature_at_other_mu_star_K": {"0.10": 0, "0.16": 0}, "superconducting_temperature_anisotropic_K": 0.0, "sommerfeld_coefficient_with_phonon_enhancement_mJ_per_K2_per_mol_of_formula_units": 3.6, "states_of_both_spins_at_fermi_level_per_eV_per_atom": 0.41, "plasma_energy_eV": 5.3, "root_mean_square_fermi_speed_1e6_m_per_s": 0.66, "coupling_weighted_logarithmic_mean_phonon_energy_meV": 11, "coupling_weighted_root_mean_square_phonon_energy_meV": 13, "lambda_times_mean_square_phonon_energy_meV2": 47, "phonon_energy_below_which_half_of_lambda_lies_meV": 12, "highest_phonon_energy_meV": 25}, "structure": {"cell": {"a": 5.654, "b": 4.234, "c": 8.278}, "sites": [["Pd", "4c", 0.0677, 0.25, 0.2301], ["Pd", "4c", 0.1578, 0.25, 0.572], ["In", "4c", 0.1772, 0.25, 0.9]], "relaxed_in": "r²SCAN", "starting_structure": "a calculated one from the Materials Project"}, "ground_state": {"method": "r²SCAN", "program": "dft", "energy_above_hull_meV_per_atom": 0, "magnetic_order": "none"}, "notes_on_the_results": {"notes": ["With an eighth of the points on the mesh for the Fermi surface, λ comes out within 1%. The full mesh's density of states is within 3% of the converged one. The phonons' own mesh wasn't refined. At q = (0, 0, 0.5), q = (0, 0.5, 0.5), q = (0.5, 0, 0.5) and q = (0.5, 0.5, 0.5) in the reciprocal axes of the cell that is given, where a distortion would double the primitive cell, the phonons are merely interpolated, so an instability there could be missed."]}, "run_times": {"this_property": ["r²SCAN single point (12 atoms, 48 k-points): 8 s on 4 vCPUs (AMD EPYC).", "r²SCAN single point (12 atoms, 480 k-points): 8 s on 16 vCPUs (AMD EPYC).", "r²SCAN relaxation (12 atoms, 210 k-points, 5 steps): 16 s on 16 vCPUs (AMD EPYC).", "r²SCAN DFPT electron–phonon coupling with its ground state, Boltzmann resistivity and Eliashberg equations (12 atoms, 216 k-points, 8-point q-mesh, 4,096-point fine k- and q-mesh): 34 min on 60 vCPUs (AMD EPYC).", "Together these used 34 vCPU-hours."]}}